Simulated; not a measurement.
{"formula": "Sr6Ca2Mn3Fe5O24", "space_group": "P2", "property": "relaxed structure and formation energy", "method": {"name": "r²SCAN+U (U = 1.7 eV on Mn and 2.5 eV on Fe)", "program": "dft", "known_error": "On oxides and halides with a U in our tests, it missed measured formation enthalpies by 0.03 eV per atom and volumes by 1% on average. Its competing phases and elements may have used any of our builds. Put on one zero, their energies agreed within 0.13 meV per atom in nine of ten, but about one magnetic run in fifty ended in another state."}, "notes": ["The hull is built from a list of measured and predicted phases of these elements, in the same method. Most of those were relaxed by a learned potential and then loosely by DFT, which in a few left the potential's cell as it was.", "The energies of the metals with a U, and of O₂, F₂ and Cl₂, each have a shift that is fitted to measured formation enthalpies.", "The states at the Fermi level are averaged over about 0.1 eV.", "A label such as Sr1 counts that element's sites, in the structure's order.", "The formation energy is relative to fcc Sr (ferromagnetic in r²SCAN, unlike the real metal; the moments lower that metal by about 8 meV per Sr atom), fcc Ca, Mn's fitted energy, Fe's fitted energy and O₂'s fitted energy.", "r²SCAN+U can choose the wrong magnetic order, or give one to a crystal that really has none."], "caution": "Some of these results are doubtful; see the notes after them.", "values": {"formation_energy_eV_per_atom": -2.325, "energy_above_hull_meV_per_atom": 30, "band_gap_eV": 0.0, "states_at_fermi_level_per_eV_per_atom": 0.11, "unenhanced_sommerfeld_coefficient_mJ_per_K2_per_mol_of_atoms": 0.25, "density_g_per_cm3": 5.35, "volume_Å3_per_atom": 11.13, "magnetic_order": "ferrimagnetic", "kind_of_order_is_decided_in_this_method": false, "net_moment_μB_per_formula_unit": 23.0, "dimensions_of_bonding": 3, "is_polar": true, "nearest_neighbours_Å": {"Fe–O": 1.89, "Mn–O": 1.89, "Ca–O": 2.5, "Sr–O": 2.58}, "neighbours": {"Sr1 and Sr2": "12 O at 2.58 to 2.89 Å [SrO₁₂ cuboctahedron]", "Sr3": "12 O at 2.58 to 2.82 Å [SrO₁₂ cuboctahedron]", "Ca": "12 O at 2.50 to 2.85 Å [CaO₁₂ cuboctahedron]", "Mn1, Mn2 and Mn3": "6 O at 1.89 to 1.93 Å [MnO₆ octahedron]", "Fe1, Fe2, Fe3 and Fe5": "6 O at 1.89 to 1.95 Å [FeO₆ octahedron]", "Fe4": "6 O (3 at 1.89, 2 at 1.90 and 1 at 1.92 Å) [FeO₆ octahedron]", "O1": "2 Mn at 1.90 and 1.91 Å (180° apart), 2 Ca at 2.67 Å and 2 Sr at 2.69 Å", "O2": "2 Mn at 1.92 and 1.93 Å (180° apart) and 4 Sr at 2.69 Å", "O3 and O7": "2 Fe at 1.92 to 1.94 Å (180° apart) and 4 Sr at 2.70 to 2.71 Å", "O4 and O8": "2 Fe at 1.89 to 1.91 Å (180° apart), 2 Sr at 2.70 Å and 2 Ca at 2.72 Å", "O5": "1 Mn at 1.89 Å, 1 Fe at 1.91 Å (Mn–O–Fe 180°), 2 Ca at 2.68 Å and 2 Sr at 2.69 Å", "O6": "1 Mn at 1.92 Å, 1 Fe at 1.94 Å (Mn–O–Fe 180°) and 4 Sr at 2.69 Å", "O9, O10, O11 and O16": "1 Mn at 1.89 to 1.91 Å, 1 Fe at 1.92 to 1.95 Å (Mn–O–Fe 168 to 171°), 1 Ca at 2.52 to 2.82 Å and 3 Sr at 2.58 to 2.88 Å", "O12": "2 Mn at 1.91 and 1.92 Å (167° apart), 1 Ca at 2.50 Å and 3 Sr (1 at 2.59, 1 at 2.81 and 1 at 2.88 Å)", "O13 and O14": "2 Fe at 1.89 to 1.93 Å (168 to 170° apart), 1 Ca at 2.55 to 2.85 Å and 3 Sr at 2.60 to 2.89 Å", "O15": "2 Fe at 1.90 and 1.94 Å (168° apart), 1 Ca at 2.53 Å and 3 Sr (1 at 2.61, 1 at 2.80 and 1 at 2.87 Å)"}, "shortest_distances_of_other_pairs_Å": {"Ca–Mn": 3.28, "Ca–Fe": 3.28, "Sr–Mn": 3.29, "Sr–Fe": 3.29, "Sr–Ca": 3.77, "Sr–Sr": 3.79, "Fe–Fe": 3.8, "Mn–Mn": 3.8, "Mn–Fe": 3.8}, "lowest_mixture_of_other_formulas": [{"formula": "SrFeO3", "space_group": "Pm-3m", "share_of_atoms": 0.625, "formation_energy_eV_per_atom": -2.236, "structure_is_from": "the Materials Project"}, {"formula": "Ca2Mn3O8", "space_group": "C2/m", "share_of_atoms": 0.163, "formation_energy_eV_per_atom": -2.432, "structure_is_from": "the Materials Project"}, {"formula": "SrMnO3", "space_group": "C222_1", "share_of_atoms": 0.125, "formation_energy_eV_per_atom": -2.551, "structure_is_from": "the Materials Project"}, {"formula": "Ca2MnO4", "space_group": "I4_1/acd", "share_of_atoms": 0.087, "formation_energy_eV_per_atom": -2.784, "structure_is_from": "the Materials Project"}], "energy_above_that_mixture_meV_per_atom": 30}, "structure": {"cell": {"a": 7.611, "b": 7.659, "c": 7.637, "beta": 90.01}, "sites": [["Sr", "2e", 0.2498, 0, 0.2486], ["Sr", "2e", 0.25, 0.0002, 0.7518], ["Sr", "2e", 0.25, 0.5002, 0.7514], ["Ca", "2e", 0.2494, 0.5004, 0.2457], ["Mn", "1a", 0, 0.2519, 0], ["Mn", "1a", 0, 0.7484, 0], ["Mn", "1c", 0.5, 0.7486, 0], ["Fe", "1b", 0, 0.2517, 0.5], ["Fe", "1b", 0, 0.7481, 0.5], ["Fe", "1c", 0.5, 0.2518, 0], ["Fe", "1d", 0.5, 0.2519, 0.5], ["Fe", "1d", 0.5, 0.7481, 0.5], ["O", "1a", 0, 0.5007, 0], ["O", "1a", 0, 0.9997, 0], ["O", "1b", 0, 0.0013, 0.5], ["O", "1b", 0, 0.499, 0.5], ["O", "1c", 0.5, 0.5015, 0], ["O", "1c", 0.5, 0.9988, 0], ["O", "1d", 0.5, 0.0017, 0.5], ["O", "1d", 0.5, 0.4986, 0.5], ["O", "2e", 0.0255, 0.2573, 0.2486], ["O", "2e", -0.0229, 0.7499, 0.2462], ["O", "2e", 0.2487, 0.2508, -0.0201], ["O", "2e", 0.2495, 0.7432, 0.027], ["O", "2e", 0.2504, 0.7432, 0.4744], ["O", "2e", 0.2526, 0.2501, 0.5218], ["O", "2e", 0.4751, 0.2571, 0.2527], ["O", "2e", 0.522, 0.75, 0.2487]], "relaxed_in": "r²SCAN+U (U = 1.7 eV on Mn and 2.5 eV on Fe)", "before_relaxation": {"source": "a calculated one from the Materials Project", "space_group": "P2", "cell": {"a": 7.774, "b": 7.769, "c": 7.794, "beta": 90.01}, "sites": [["Sr", "2e", 0.2497, 0, 0.249], ["Sr", "2e", 0.2497, 0, 0.751], ["Sr", "2e", 0.2497, 0.5007, 0.7511], ["Ca", "2e", 0.2496, 0.5009, 0.2485], ["Mn", "1a", 0, 0.2517, 0], ["Mn", "1a", 0, 0.7494, 0], ["Mn", "1c", 0.5, 0.7491, 0], ["Fe", "1b", 0, 0.2516, 0.5], ["Fe", "1b", 0, 0.749, 0.5], ["Fe", "1c", 0.5, 0.2517, 0], ["Fe", "1d", 0.5, 0.2518, 0.5], ["Fe", "1d", 0.5, 0.749, 0.5], ["O", "1a", 0, 0.5009, 0], ["O", "1a", 0, 0.9998, 0], ["O", "1b", 0, 0, 0.5], ["O", "1b", 0, 0.5006, 0.5], ["O", "1c", 0.5, 0.5039, 0], ["O", "1c", 0.5, 0.9969, 0], ["O", "1d", 0.5, 0.0014, 0.5], ["O", "1d", 0.5, 0.4993, 0.5], ["O", "2e", 0.0019, 0.2535, 0.2469], ["O", "2e", 0.002, 0.7471, 0.2469], ["O", "2e", 0.2465, 0.2534, 0.0018], ["O", "2e", 0.2495, 0.747, 0.0023], ["O", "2e", 0.2497, 0.7474, 0.4983], ["O", "2e", 0.2511, 0.2533, 0.4983], ["O", "2e", 0.4982, 0.2534, 0.2519], ["O", "2e", 0.4981, 0.7471, 0.2469]]}}, "notes_on_the_results": {"notes": ["DFT reaches this structure both by itself and after a learned potential has taken the relaxation's first steps. No distortion of lower symmetry was looked for, except any that an order of spins or orbitals brings, so the crystal may be unstable against one.", "Through its 12 O, Sr1 shares faces with 4 Sr, 2 Ca, 3 Mn and 5 Fe, and corners with 12 Sr. Through its 12 O, Sr2 shares faces with 6 Sr, 3 Mn and 5 Fe, and corners with 4 Sr and 8 Ca. Through its 12 O, Sr3 shares faces with 2 Sr, 4 Ca, 3 Mn and 5 Fe, and corners with 12 Sr. Through its 12 O, Ca shares faces with 6 Sr, 3 Mn and 5 Fe, and corners with 8 Sr and 4 Ca. Through their 6 O, Mn1 and Mn3 each share faces with 6 Sr and 2 Ca, and corners with 2 Mn (Mn–O–Mn 167 to 180°) and 4 Fe. Through its 6 O, Mn2 shares faces with 6 Sr and 2 Ca, and corners with 4 Mn (Mn–O–Mn 167 to 180°) and 2 Fe. Through their 6 O, Fe1, Fe2 and Fe5 each share faces with 6 Sr and 2 Ca, and corners with 2 Mn and 4 Fe (Fe–O–Fe 168 to 180°). Through its 6 O, Fe3 shares faces with 6 Sr and 2 Ca, and corners with 4 Mn and 2 Fe (Fe–O–Fe 168°). Through its 6 O, Fe4 shares faces with 6 Sr and 2 Ca, and corners with 6 Fe (Fe–O–Fe 168 to 180°).", "No other structure of this formula was found to lie lower.", "The magnetic order is undecided, since the lowest states are too close to rank with confidence.", "Occupations of the d shells' natural orbitals, out of 1 for each spin, with U = 2.5 eV on Fe and 1.7 eV on Mn: Mn1, majority 0.99 × 3, 0.56, 0.49 and minority 0.28, 0.27, 0.15, 0.14 × 2; Mn2, majority 0.99 × 3, 0.45, 0.43 and minority 0.35, 0.31, 0.16 × 3; Mn3, majority 0.99 × 3, 0.56, 0.49 and minority 0.28, 0.27, 0.14 × 3; Fe1, majority 1.00 × 3, 0.89, 0.85 and minority 0.30, 0.29, 0.18, 0.17, 0.16. Other sites are left out.", "The electrons with a U may settle in several states, and this is the lowest that a search found in this cell.", "The crystal comes out as a metal with its U, which suits insulators: a U favours moments, and an order of charges or orbitals that would open a gap can be missed."]}, "run_times": {"relaxation_and_ground_state": ["The learned potential PET-OMat, first guess at the structure, which DFT may not use (40 atoms): 11 s on 4 vCPUs (AMD EPYC).", "r²SCAN+U single point, 76 runs (spin-polarised): from 19 s (40 atoms, 3×3×3 k-mesh) to 2.8 min (40 atoms, 200 k-points) on 16 vCPUs (AMD EPYC), summing to 79 min.", "r²SCAN+U search for the lowest filling of the orbitals, 3 runs (40 atoms, 8 k-points, spin-polarised, light settings): 48 s to 11 min each on 4 vCPUs (AMD EPYC), summing to 23 min.", "r²SCAN+U relaxation, 5 runs (40 atoms, spin-polarised): from 1.7 min (36 k-points, 9 steps) to 3.0 min (96 k-points, 7 steps) on 16 vCPUs (AMD EPYC), summing to 13 min.", "r²SCAN+U single point (40 atoms, 54 k-points, light settings): 12 min on 16 vCPUs (AMD EPYC).", "r²SCAN+U single point with band energies, 2 runs (40 atoms, 200 k-points, spin-polarised): 3.1 min (bands at 20 k-points) and 4.7 min (bands at 134 k-points) on 16 vCPUs (AMD EPYC).", "Together these used 31 vCPU-hours."]}}